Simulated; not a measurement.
{"formula": "YAgSn2Se4", "space_group": "P2/m", "property": "surface energy and band edges", "of": {"face": "(0 0 1)", "termination": "half a plane of Sn, with 2 Se at 1.83 Å beneath it as cut"}, "method": {"name": "r²SCAN+rVV10 on a slab, with HSE06 for the band edges that are marked so", "program": "dft", "known_error": "In our tests on ten faces, ionisation energies were on average 0.4 eV off in HSE06 and 0.8 in r²SCAN, and up to 1.1 and 1.7 too low (MgO), and seven faces' affinities 0.3 and 0.4 eV off on average, and up to 0.9 and 1.2; the surface energy is untested."}, "notes": ["The cut leaves half of one plane on each side, and a face that ends in a whole plane can have very different values.", "The cut breaks 20.4 Sn–Se (2.97 to 3.02 Å) bonds per nm², for the two new faces together.", "The slab is bare and stoichiometric. A learned potential (PET-OMat) chose its cut and starting positions, from which r²SCAN+rVV10 relaxed it, with its middle held. A reconstruction may have been missed.", "The values leave out spin–orbit coupling.", "The remaining notes are on the crystal's structure and ground state.", "r²SCAN+rVV10 puts Cu's and Ag's filled d levels too high, so such a compound's gap is typically 0.6 to 1.1 eV too narrow, and can close."], "structure": {"cell": {"a": 7.089, "b": 4.146, "c": 7.337, "beta": 109.34}, "sites": [["Ag", "1a", 0, 0, 0], ["Y", "1e", 0.5, 0.5, 0], ["Sn", "1f", 0, 0.5, 0.5], ["Sn", "1g", 0.5, 0, 0.5], ["Se", "2m", 0.259, 0, 0.7625], ["Se", "2n", 0.2474, 0.5, 0.2353]], "relaxed_in": "r²SCAN+rVV10", "starting_structure": "a calculated one from the Alexandria database", "slab": {"atoms": 48, "thickness_A": 20.8, "surface_cell": {"a": 7.09, "b": 8.29, "gamma": 90.0}}}, "values": {"surface_energy_J_per_m2": 0.34, "ionisation_energy_eV": 3.87, "electron_affinity_eV": 3.23, "ionisation_energy_hse06_eV": 3.99, "electron_affinity_hse06_eV": 3.06, "gap_at_face_eV": 0.64, "tensile_surface_stress_averaged_over_directions_N_per_m": 0.4, "outer_atoms_move_out_from_slab_middle_A": {"Sn": {"least": -0.42, "greatest": -0.28}}}, "ground_state": {"method": "r²SCAN+rVV10", "program": "dft", "energy_above_hull_meV_per_atom": 87, "magnetic_order": "none"}, "run_times": {"this_property": ["The learned potential PET-OMat, first guess at the structure, which DFT may not use (8 atoms): 10 s on 4 vCPUs (AMD EPYC).", "The learned potential PET-OMat, screening and relaxations of candidate slabs, 3 runs (at most 128 atoms): from 49 s (1 face) to 4.9 min (14 faces) on 16 vCPUs (AMD EPYC), summing to 6.9 min.", "r²SCAN+rVV10 relaxation in a fixed cell, 8 runs (cell with vacuum): from 40 s (32 atoms, 9 k-points, 5 steps) to 2.1 min (64 atoms, 9 k-points, 7 steps) on 16 vCPUs, summing to 11 min.", "r²SCAN+rVV10 single point, 15 runs: from 9 s (16 atoms, 96 k-points) to 1.9 min (48 atoms, 16 k-points, cell with vacuum) on 16 vCPUs, summing to 10 min.", "r²SCAN+rVV10 single point with band energies, 4 runs (16 k-points, bands at 16 k-points, cell with vacuum): from 68 s (48 atoms) to 2.5 min (64 atoms) on 16 vCPUs, summing to 7.6 min.", "r²SCAN+rVV10 single point with band energies, 2 runs (8 atoms, bands at 1 k-point): 8 s (80 k-points) and 9 s (96 k-points) on 4 vCPUs (Intel Xeon).", "HSE06 single point with band energies (8 atoms, 80 k-points, bands at 3 k-points): 38 s on 16 vCPUs (Intel Xeon).", "HSE06 single point, 5 runs: from 17 s (8 atoms, 80 k-points) to 2.9 min (32 atoms, 6 k-points, cell with vacuum) on 16 vCPUs, summing to 9.9 min.", "Together these used 12 vCPU-hours.", "These runs were for 4 cuts of its faces together."]}}